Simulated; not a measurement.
{"formula": "TlPuGeS4", "space_group": "P-1", "property": "magnetic ground state among collinear orders", "method": {"name": "r²SCAN+rVV10", "program": "dft", "known_error": "On compounds of Ce, Yb and the actinides in our tests, it told rightly whether a magnet has a net moment or is an antiferromagnet in 29 of 41, and gave moments to 30 of 43 that have no magnetic order."}, "notes": ["The moments are spins alone, and a site's is that within a sphere whose radius is about 0.4 of its atom's shortest bond.", "A label such as S3 counts that element's sites, in the structure's order.", "The values with spin–orbit coupling rest on a further run, with no atom moved and the spins started along c. All the others leave it out. A small change in an actinide's spin doesn't show that the coupling matters little.", "A partly filled 5f shell has several states in r²SCAN, and a calculation can end in one that is up to 0.1 eV per atom above the lowest, with another gap and another ranking of the magnetic orders. An order of the 5f electrons can distort a crystal far more here than it really does: in our tests it strained a cubic one by 3.5%.", "The moments on plutonium are the spins alone, without the orbital moment, which opposes the spin and is usually as large or larger. The real moments on plutonium, and their order, may be quite different, or they may vanish. With five 5f electrons plutonium's real moment is about 1 μB at most, and with six it is zero, so a larger spin here doesn't mean a larger real moment.", "r²SCAN puts the filled 5f levels of plutonium too high and the empty ones too low, so the real gap may be much wider than r²SCAN's.", "With spin–orbit coupling a gap in r²SCAN+rVV10 is usually too narrow, so it needn't be nearer the real one than the gap without."], "caution": "Some of these results are doubtful; see the notes after them.", "structure": {"cell": {"a": 6.59, "b": 6.644, "c": 8.528, "alpha": 89.27, "beta": 72.11, "gamma": 84.04}, "sites": [["Tl", "2i", 0.2423, 0.2504, 0.0632], ["Pu", "2i", 0.2635, 0.2925, 0.5559], ["Ge", "2i", 0.2786, 0.7528, 0.3154], ["S", "2i", 0.0739, 0.7716, 0.1559], ["S", "2i", 0.0795, 0.726, 0.5775], ["S", "2i", 0.4819, 0.5169, 0.7326], ["S", "2i", 0.4865, 0.9986, 0.2926]], "relaxed_in": "r²SCAN+rVV10", "starting_structure": "a calculated one from the Alexandria database"}, "values": {"magnetic_order": "ferromagnetic", "kind_of_order_is_decided_in_this_method": false, "net_moment_μB_per_formula_unit": 5.0, "magnetisation_T": 0.33, "site_moments_μB": {"Pu": 4.76, "S3": -0.03}, "with_spin_orbit": {"sizes_of_spin_moments_μB": {"Pu": 4.58}, "net_spin_moment_μB_per_formula_unit": 4.85}, "without_it_on_the_same_k_points": {"sizes_of_spin_moments_μB": {"Pu": 4.76}, "net_spin_moment_μB_per_formula_unit": 5.0}, "list_of_orders_from_another_structure_or_filling": [{"order": "spins opposed in half of the Pu–Pu pairs at 4.44 Å, half at 5.10 Å, all of the other Pu–Pu pairs at 6.57 Å, all of the bridged Pu–Pu pairs at 6.58 Å and half of the Pu–Pu pairs at 7.94 Å", "energy_meV_per_magnetic_atom": -33}, {"order": "spins opposed in half of the Pu–Pu pairs at 4.44 Å, half at 5.10 Å, none of the other Pu–Pu pairs at 6.57 Å, all of the bridged Pu–Pu pairs at 6.58 Å and half of the Pu–Pu pairs at 7.94 Å", "energy_meV_per_magnetic_atom": -33}, {"order": "parallel spins", "energy_meV_per_magnetic_atom": 0}]}, "ground_state": {"method": "r²SCAN+rVV10", "program": "dft", "energy_above_hull_meV_per_atom": 3}, "notes_on_the_results": {"notes": ["By their coarse meshes of k-points, the list's energies can be several meV off.", "The crystal's relaxation began in space group P2_1/m with 14 atoms in the primitive cell, and didn't keep that symmetry.", "The magnetic order is undecided, since an order that lay near or below parallel spins in rougher runs has no final run on this structure. The values are for the lowest that has one.", "This is the lowest state found from ten collinear starts. The list's distances and energies, per Pu, are from rougher runs with fewer k-points, on the structure to which parallel spins first relaxed. With the two compared states relaxed and with the full k-points, the best other state (spins opposed in half of the Pu–Pu pairs at 4.44 Å, half at 5.10 Å, none of other Pu–Pu at 6.57 Å, all of bridged Pu–Pu at 6.58 Å and half of Pu–Pu at 7.94 Å) lies 5.2 meV per Pu higher. The list leaves out further states, from +12.2 up.", "Parallel spins gain 108 meV per Pu by a distortion that changes the crystal's symmetry, to which an opposed order led. Much of that gain may come from another filling of the f orbitals, and not from the atoms' moves.", "Another order, which lay 33 meV per Pu below parallel spins in the rougher runs, has no final run on this state's structure. So their lead may be smaller.", "The list is from before parallel spins gained 108 meV per Pu, so its differences hold much of that gain, and aren't couplings of the spins."]}}